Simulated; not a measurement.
{"formula": "YNi3Co4O12", "space_group": "Im-3", "property": "Bader charges", "method": {"name": "r²SCAN+U (U = 2.4 eV on Ni and 2.3 eV on Co), with Bader's analysis of the density", "program": "our DFT code", "known_error": "In our tests on over 100 crystals, our DFT code's and VASP's mean charges of an element differed by 0.01 e in the median, and by about 0.3 e at most, in perchlorates, where our DFT code's match a calculation with all the electrons."}, "notes": ["A Bader charge is not an oxidation state: in a salt it's usually smaller, and in an alloy it also counts how the atoms share the space.", "Our own script averages the atoms' charges, and gives any maximum of the density on a bond between two like atoms of a non-metal or metalloid to those atoms.", "The remaining notes are on the crystal's structure and ground state.", "A non-collinear magnetic order, of which none was calculated, may be lower.", "In our tests on oxides, the gap in r²SCAN with a U missed measured ones by 0.5 eV on average, and was about as often too wide as too narrow.", "r²SCAN+U can choose the wrong magnetic order, or give one to a crystal that really has none."], "values": {"mean_charges_e": {"Y": 2.26, "Ni": 1.47, "Co": 1.56, "O": -1.08}, "mean_basin_volumes_Å3": {"Y": 11.3, "Ni": 8.3, "Co": 6.9, "O": 9.7}}, "structure": {"cell": {"a": 7.111}, "sites": [["Y", "2a", 0, 0, 0], ["Ni", "6b", 0, 0.5, 0.5], ["Co", "8c", 0.25, 0.25, 0.25], ["O", "24g", 0, 0.1761, 0.3064]], "relaxed_in": "r²SCAN+U (U = 2.4 eV on Ni and 2.3 eV on Co)", "starting_structure": "a calculated one from the Open Quantum Materials Database"}, "ground_state": {"method": "r²SCAN+U", "program": "our DFT code", "energy_above_hull_meV_per_atom": 68, "magnetic_order": "ferrimagnetic"}, "run_times": {"this_property": ["Our DFT code, r²SCAN+U single point with Bader charges (20 atoms, 6×6×6 k-mesh, spin-polarised): 2.0 min on 16 vCPUs (Intel Xeon)."]}}